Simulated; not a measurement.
{"formula": "Gd2O2(CO3)", "space_group": "Cmcm", "property": "band gap and magnetic moments under pressure", "method": {"name": "r²SCAN, from cells of slightly less and more volume with the shape and atoms relaxed, at 0 K", "program": "dft", "known_error": "In our tests of r²SCAN on nine mostly stiff crystals without moments, the gap's dE/d ln V was on average 1.0 eV from the measured one and its dE/dP 7 meV per GPa, though a soft crystal's error per GPa can be many times that, and those tests say nothing of a magnet's slopes."}, "notes": ["The remaining notes are on the crystal's structure and ground state.", "The gap in r²SCAN is typically 20 to 30% too narrow, by our tests.", "r²SCAN can choose the wrong magnetic order, or give one to a crystal that really has none."], "structure": {"cell": {"a": 3.826, "b": 6.915, "c": 15.305}, "sites": [["Gd", "8f", 0, 0.1651, 0.0939], ["C", "4c", 0, 0.428, 0.25], ["O", "4c", 0, 0.2444, 0.25], ["O", "8f", 0, 0.1638, 0.5574], ["O", "8f", 0, 0.4843, 0.6757]], "relaxed_in": "r²SCAN", "starting_structure": "a calculated one, made by putting other elements into a structure from the Materials Project or the Crystallography Open Database and relaxing it with the learned potential PET-OMat"}, "values": {"gap_slope_with_pressure_meV_per_GPa": 20.7, "gap_slope_with_log_volume_eV": -2.74, "least_direct_gap_slope_with_log_volume_eV": -2.73, "log_moment_slope_with_log_volume": 0.02, "hydrostatic_bulk_modulus_GPa": 132}, "ground_state": {"method": "r²SCAN", "program": "dft", "energy_above_hull_meV_per_atom": 0, "band_gap_eV": 4.44, "magnetic_order": "antiferromagnetic"}, "notes_on_the_results": {"notes": ["With 2% less and more volume (steps of 0.02 in ln V), and the shape and atoms relaxed, in the same magnetic order, the pressure changes by +2.77 and −2.52 GPa, which is a bulk modulus of 132 GPa. Each 1% of volume changes a by 0.40%, b by 0.40% and c by 0.19%.", "The r²SCAN gap changes by +52 meV when squeezed and by −58 meV when stretched, so dE/d ln V is −2.74 eV and dE/dP is 20.7 meV per GPa.", "The gap stays direct, so the least direct gap has nearly the same slope.", "The integral of the spin density's size, which is 1.76 μB per atom, changes by −0.04% when squeezed and by +0.04% when stretched, so d ln m/d ln V is 0.02."]}, "run_times": {"this_property": ["r²SCAN relaxation in a fixed cell, 6 runs (16 atoms, 200 k-points, spin-polarised): from 22 s (4 steps) to 75 s (6 steps) on 16 vCPUs, summing to 4.6 min.", "r²SCAN single point with band energies, 3 runs (16 atoms, 200 k-points, spin-polarised): from 12 s (bands at 44 k-points) to 37 s (bands at 39 k-points) on 16 vCPUs, summing to 82 s.", "Together these used 95 vCPU-minutes."]}}